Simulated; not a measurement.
{"formula": "MgW0.1Mo0.9O4", "space_group": "P2/c", "property": "random alloy", "of": {"alloy": "MgW1-xMoxO4", "x": 0.9}, "method": {"name": "r²SCAN on a special quasirandom cell of 120 atoms, at 0 K and without the entropy of mixing; the gap is HSE06's without spin–orbit coupling, self-consistent on one k-point, plus what a dense mesh adds in the end members, and with degenerate band edges averaged", "program": "The DFT code, and icet 4.0 for the arrangement", "known_error": "In our tests on 25 oxides of early transition metals to which it gave 2 to 4 eV, HSE06 missed the measured gap, mostly an edge of absorption, by 0.4 eV on average, and was usually too wide."}, "notes": ["A point with no name holds a band edge of an end member, and in the alloy may lie on a valley's slope.", "In our tests two codes' mixing energies differed by up to 1.3 meV per atom, which here would be 0.09 eV in the interaction parameter.", "The cell holds only 2 W atoms, so it is a rough stand-in for a random alloy, above all for the bowing.", "The distances are means over each shared site's 4 nearest atoms.", "The formation energy is relative to hcp Mg, bcc Mo, bcc W and O₂ molecules.", "Coordinates of k are in the reciprocal axes of the conventional cell."], "caution": "Some of these results are doubtful; see the notes after them.", "structure": {"cell": {"a": 4.69, "b": 5.698, "c": 4.889, "beta": 90.04}, "sites": [["Mg", "2e", 0, 0.1764, 0.25], [{"W": 0.1, "Mo": 0.9}, "2f", 0.5, 0.6888, 0.25], ["O", "4g", 0.2437, 0.1218, 0.5978], ["O", "4g", 0.2836, 0.3931, 0.0596]], "relaxed_in": "r²SCAN", "starting_structure": "one between the relaxed MgWO4 and MgMoO4, both begun in the structure of MgWO4, which is a measured one from the Crystallography Open Database"}, "values": {"band_gap_eV": 4.0, "band_gap_with_spin_orbit_eV": 4.0, "gap_type": null, "valence_top_at": "zone-boundary point k = (0.5, 0, 0)", "conduction_bottom_at": "zone-boundary point k = (0, 0.5, 0)", "least_direct_gap_eV": 4.0, "gaps_to_the_conduction_edge_at_other_points_eV": {"near k = (0, 0.34, 0)": 4.08, "near k = (0.5, 0.44, 0)": 4.25, "near k = (0.26, 0.36, −0.25)": 4.25, "near k = (0.4, 0.29, 0.11)": 4.27, "Γ": 4.3}, "bowing_at_this_x_eV": 0.55, "end_members_gaps_in_this_structure_eV": {"MgWO4": 4.87, "MgMoO4": 3.95}, "mixing_energy_meV_per_atom": -0.1, "interaction_parameter_eV_per_shared_site": -0.004, "formation_energy_eV_per_atom": -2.502, "density_g_per_cm3": 4.91, "volume_Å3_per_atom": 10.89, "volume_above_vegards_law_percent": 0.0, "mean_nearest_neighbour_distances_Å": {"W–O": 1.84, "Mo–O": 1.83}}, "ground_state": {"method": "r²SCAN", "program": "dft", "energy_above_hull_meV_per_atom": 6}, "notes_on_the_results": {"notes": ["The direct and indirect gaps are too close to tell which is the smaller.", "Among measured and predicted phases the hull is of MgMoO4 (C2/m) and MgWO4 (P2/c), and lies 6 meV per atom below the end members in this structure, from which the mixing energy is taken.", "The structure is the supercell's average, in MgWO4's symmetry, and the atoms lie up to 0.03 Å from its sites. A learned potential took the relaxation's first steps, and DFT finished it."]}, "run_times": {"this_property": ["r²SCAN single point, 3 runs (12 atoms): from 8 s (300 k-points) to 19 s (72 k-points, spin-polarised) on 4 vCPUs, summing to 39 s.", "r²SCAN relaxation (12 atoms, 72 k-points, 7 steps): 10 s on 4 vCPUs (Intel Xeon 6975P-C).", "r²SCAN single point with band energies, 3 runs (12 atoms, 72 k-points): from 5 s (bands at 30 k-points) to 30 s (bands at 163 k-points) on 4 vCPUs, summing to 40 s.", "r²SCAN+SOC single point with band energies (12 atoms, 48 k-points, bands at 14 k-points): 18 s on 4 vCPUs (Intel Xeon Platinum 8488C).", "The learned potential PET-MAD, first guess at the structure, which DFT may not use (12 atoms): 16 s on 4 vCPUs (AMD EPYC).", "r²SCAN single point, 4 runs (12 atoms): from 7 s (80 k-points) to 16 s (300 k-points) on 4 vCPUs, summing to 48 s.", "r²SCAN relaxation (12 atoms, 72 k-points, 6 steps): 18 s on 4 vCPUs (Intel Xeon).", "r²SCAN relaxation (120 atoms, 2×2×2 k-mesh, 5 steps): 72 s on 16 vCPUs (Intel Xeon).", "r²SCAN single point with band energies, 2 runs: 9 s (12 atoms, 72 k-points, bands at 139 k-points) and 27 s (120 atoms, 1 k-point, bands at 10 k-points) on 16 vCPUs.", "r²SCAN single point with band energies, 4 runs (12 atoms): from 6 s (10 k-points, bands at 8 k-points) to 10 s (72 k-points, bands at 20 k-points) on 4 vCPUs (Intel Xeon), summing to 31 s.", "The learned potential PET-MAD, relaxations of the shaken end members, with the choice of their supercell (120 atoms): 64 s on 4 vCPUs (AMD EPYC).", "HSE06 single point with band energies, 4 runs (12 atoms, bands at 8 k-points): from 11 s (48 k-points) to 20 s (72 k-points) on 16 vCPUs (Intel Xeon), summing to 62 s.", "icet and the learned potential PET-MAD, search for a special quasirandom structure, and its relaxation to start DFT from (120 atoms): 34 s on 4 vCPUs (AMD EPYC).", "r²SCAN+SOC single point with band energies, 2 runs (12 atoms, 10 k-points, bands at 8 k-points): 12 to 13 s each on 4 vCPUs (Intel Xeon).", "HSE06 single point with unfolded bands (120 atoms, 1 k-point, bands at 8 k-points): 27 min on 16 vCPUs (AMD EPYC).", "Together these used 8.4 vCPU-hours.", "Of these, the runs added for a random alloy's supercell (methods run: r²SCAN, a learned potential, HSE06, r²SCAN+SOC) used 8.4 vCPU-hours.", "A calculation may also rest on runs that weren't added for it.", "Its runs, timed or not, include those on its pure end members."]}}